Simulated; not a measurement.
{"formula": "La2MgVO6", "space_group": "P2_1/c", "property": "phonon spectrum", "method": {"name": "harmonic phonons by finite displacements in r²SCAN+U", "program": "The DFT code for the forces and phonopy 4.13 for the interpolation, with our own scripts for the force constants and sums", "known_error": "In our tests of r²SCAN on magnetic insulators, mostly with a U, the highest optical frequency at Γ, without any longitudinal shift, was typically 1% from the measured one and at worst 35% (17 crystals), and the entropy, which lacks the spins' part, up to 22% too low (4)."}, "notes": ["The force constants are from frozen waves at 8 distinct wavevectors, on a superlattice that is at least 11 Å across.", "Its magnetic state has less symmetry than its space group, as has any distortion that comes with it, which can split modes, and where it makes two kinds of one named point, the softer is listed.", "The LO–TO splitting is from Born charges and ε∞ found by perturbation theory with PBEsol+U, on the crystal as relaxed in PBEsol+U, with a U of 2.4 eV on V, so the longitudinal modes and the highest frequency are less sure than the rest.", "The sums over the modes are given whether or not the crystal survives to each temperature, and leave out anharmonicity, thermal expansion and the spins' part.", "An instability between the calculated wavevectors could be missed, as could a weak one to a uniform strain.", "The Debye temperature is that of a Debye spectrum with the same mean frequency, and can lie far from the usual one, which rests on the sound waves.", "The dispersion's lines are in the reciprocal axes of the conventional cell, and run from Γ up to the wave that doubles the primitive cell. A point with * is interpolated, which is least sure for the lowest branches, and can make a real mode imaginary. At ζ = 0 the longitudinal modes have their shift for that direction. The moments make some equivalent directions unlike. Each line is only one of those, and its indices don't say which.", "Wavevectors q are in the reciprocal axes of the conventional cell.", "The remaining notes are on the crystal's structure and ground state.", "r²SCAN+U can choose the wrong magnetic order, or give one to a crystal that really has none.", "A U can give moments to a compound with one d electron that really has none, as it does the metal SrVO₃, and VO₂, whose ions really pair."], "structure": {"cell": {"a": 5.573, "b": 5.597, "c": 9.496, "beta": 125.87}, "sites": [["La", "4e", 0.2402, 0.0293, 0.7498], ["Mg", "2a", 0, 0, 0], ["V", "2d", 0.5, 0, 0.5], ["O", "4e", 0.1859, 0.214, 0.4606], ["O", "4e", 0.2448, 0.7242, 0.4586], ["O", "4e", 0.3351, 0.0117, 0.2626]], "relaxed_in": "r²SCAN+U (U = 1 eV on V)", "starting_structure": "a calculated one from the Alexandria database"}, "values": {"has_imaginary_modes": false, "highest_frequency_cm-1": 724, "optical_frequencies_at_gamma_cm-1": [75, 79, 101, 107, 112, 126, 129, 137, 140, 155, 157, 160, 174, 175, 178, 191, 194, 221, 255, 258, 262, 283, 284, 310, 315, 317, 320, 330, 340, 342, 357, 362, 362, 370, 387, 394, 398, 401, 407, 408, 428, 447, 454, 478, 485, 492, 506, 509, 520, 533, 538, 556, 574, 616, 634, 699, 720], "frequencies_at_zone_boundary_cm-1": {"q = (0, 0, 1/2)": [60, 60, 71, 71, 111, 111, 112, 112, 125, 125, 126, 126, 155, 155, 181, 181, 183, 183, 197, 197, 239, 239, 266, 266, 292, 292, 311, 312, 320, 321, 339, 339, 357, 357, 367, 367, 376, 376, 386, 386, 427, 427, 437, 438, 464, 464, 477, 477, 503, 503, 528, 528, 538, 538, 557, 557, 689, 689, 713, 713], "q = (1/2, 1/2, 1/2)": [73, 73, 85, 86, 95, 95, 102, 102, 111, 111, 138, 139, 181, 181, 195, 195, 205, 205, 241, 241, 256, 256, 262, 262, 291, 292, 294, 295, 305, 305, 327, 327, 327, 328, 351, 351, 360, 360, 362, 363, 434, 435, 447, 447, 472, 473, 498, 498, 499, 500, 541, 541, 562, 562, 585, 585, 619, 619, 706, 706], "q = (1/2, 0, 1/2)": [73, 73, 83, 83, 93, 93, 112, 112, 124, 124, 132, 132, 176, 176, 182, 182, 198, 198, 205, 205, 245, 245, 251, 251, 272, 272, 301, 301, 314, 314, 336, 336, 357, 357, 369, 369, 373, 373, 395, 395, 406, 406, 413, 413, 472, 472, 491, 491, 503, 503, 533, 533, 547, 548, 579, 579, 654, 654, 716, 717], "q = (1/2, 0, 0)": [76, 85, 87, 88, 103, 103, 105, 108, 112, 113, 118, 127, 167, 176, 185, 186, 191, 201, 204, 219, 228, 234, 260, 270, 270, 277, 317, 317, 321, 327, 330, 340, 344, 349, 367, 369, 376, 379, 382, 401, 401, 402, 403, 411, 469, 477, 489, 492, 512, 515, 516, 527, 533, 541, 550, 556, 677, 684, 713, 724], "q = (0, 1/2, 0)": [78, 78, 78, 78, 101, 101, 110, 110, 121, 121, 134, 134, 187, 187, 198, 198, 203, 203, 211, 211, 235, 235, 272, 272, 289, 289, 307, 307, 310, 310, 347, 347, 351, 351, 367, 367, 371, 372, 396, 396, 402, 402, 411, 411, 471, 472, 481, 481, 499, 499, 520, 520, 554, 554, 579, 579, 652, 652, 713, 713], "q = (1/2, 1/2, 0)": [80, 80, 88, 88, 100, 100, 101, 101, 114, 114, 130, 131, 198, 198, 206, 206, 220, 220, 223, 223, 242, 242, 261, 261, 275, 275, 296, 296, 310, 311, 323, 323, 337, 337, 355, 355, 390, 391, 396, 396, 403, 403, 407, 407, 490, 490, 496, 496, 518, 518, 527, 527, 547, 547, 557, 558, 654, 654, 706, 706], "q = (0, 1/2, 1/2)": [80, 80, 90, 90, 95, 95, 103, 103, 117, 117, 132, 132, 181, 181, 193, 193, 199, 199, 208, 208, 251, 251, 284, 284, 286, 286, 309, 309, 324, 325, 342, 343, 349, 349, 356, 356, 386, 386, 392, 392, 402, 402, 402, 402, 477, 477, 485, 485, 499, 499, 504, 504, 539, 540, 558, 558, 684, 684, 715, 715]}, "dispersion_cm-1": {"(ζ, 0, 0)": {"ζ = 0": [0, 0, 0, 75, 79, 101, 107, 112, 126, 129, 137, 140, 155, 157, 165, 175, 178, 190, 194, 219, 221, 255, 258, 266, 283, 284, 312, 315, 317, 320, 331, 340, 357, 360, 362, 370, 385, 392, 394, 401, 406, 408, 428, 447, 454, 478, 485, 492, 506, 509, 509, 520, 533, 538, 573, 616, 634, 651, 699, 720], "ζ = 1/4*": [58, 68, 79, 81, 96, 104, 110, 114, 116, 126, 130, 138, 158, 165, 168, 176, 179, 196, 210, 218, 228, 237, 245, 264, 279, 284, 298, 305, 324, 328, 336, 344, 357, 361, 371, 371, 375, 384, 385, 388, 404, 410, 423, 430, 467, 480, 487, 488, 491, 511, 518, 534, 536, 546, 557, 572, 664, 667, 712, 719], "ζ = 1/2": [76, 85, 87, 88, 103, 103, 105, 108, 112, 113, 118, 127, 167, 176, 185, 186, 191, 201, 204, 219, 228, 234, 260, 270, 270, 277, 317, 317, 321, 327, 330, 340, 344, 349, 367, 369, 376, 379, 382, 401, 401, 402, 403, 411, 469, 477, 489, 492, 512, 515, 516, 527, 533, 541, 550, 556, 677, 684, 713, 724]}, "(0, ζ, 0)": {"ζ = 0": [0, 0, 0, 75, 79, 101, 107, 113, 126, 129, 137, 140, 155, 160, 174, 175, 178, 191, 193, 221, 223, 258, 262, 264, 283, 289, 310, 315, 320, 323, 330, 340, 342, 357, 362, 365, 387, 393, 398, 401, 407, 408, 428, 442, 454, 477, 478, 485, 498, 506, 509, 520, 536, 556, 574, 615, 634, 644, 699, 720], "ζ = 1/4*": [50, 52, 63, 82, 93, 102, 107, 114, 125, 128, 134, 140, 165, 174, 177, 186, 186, 199, 217, 220, 221, 243, 265, 267, 289, 293, 300, 309, 318, 323, 329, 343, 350, 363, 364, 374, 374, 379, 383, 399, 411, 418, 421, 432, 443, 471, 485, 487, 498, 501, 505, 525, 546, 557, 573, 602, 643, 648, 704, 719], "ζ = 1/2": [78, 78, 78, 78, 101, 101, 110, 110, 121, 121, 134, 134, 187, 187, 198, 198, 203, 203, 211, 211, 235, 235, 272, 272, 289, 289, 307, 307, 310, 310, 347, 347, 351, 351, 367, 367, 371, 372, 396, 396, 402, 402, 411, 411, 471, 472, 481, 481, 499, 499, 520, 520, 554, 554, 579, 579, 652, 652, 713, 713]}, "(0, 0, ζ)": {"ζ = 0": [0, 0, 0, 75, 79, 101, 107, 112, 126, 129, 137, 140, 155, 157, 174, 175, 178, 191, 194, 208, 221, 255, 258, 265, 283, 284, 315, 317, 319, 320, 339, 340, 357, 361, 362, 370, 384, 394, 398, 401, 406, 408, 428, 447, 454, 478, 485, 492, 494, 506, 509, 520, 533, 538, 560, 616, 634, 691, 699, 720], "ζ = 1/4*": [37, 40, 66, 76, 85, 98, 111, 113, 122, 130, 133, 133, 157, 165, 169, 171, 179, 190, 193, 218, 232, 235, 263, 269, 288, 293, 296, 316, 322, 323, 335, 341, 359, 359, 365, 373, 377, 384, 388, 396, 414, 421, 435, 444, 451, 472, 480, 487, 502, 506, 515, 523, 532, 539, 557, 584, 666, 693, 705, 719], "ζ = 1/2": [60, 60, 71, 71, 111, 111, 112, 112, 125, 125, 126, 126, 155, 155, 181, 181, 183, 183, 197, 197, 239, 239, 266, 266, 292, 292, 311, 312, 320, 321, 339, 339, 357, 357, 367, 367, 376, 376, 386, 386, 427, 427, 437, 438, 464, 464, 477, 477, 503, 503, 528, 528, 538, 538, 557, 557, 689, 689, 713, 713]}}, "density_of_states": {"bin_width_cm-1": 40, "percent_of_modes": [0, 4, 11, 5, 8, 8, 5, 8, 9, 10, 6, 3, 8, 7, 2, 0, 3, 4, 0]}, "mean_frequency_cm-1": 331, "mean_frequency_by_element_cm-1": {"La": 126, "Mg": 357, "V": 322, "O": 396}, "debye_temperature_of_the_mean_frequency_K": 634, "widest_gap_cm-1": 11, "branch_groups": [{"branches": 12, "range_cm-1": [0, 142], "kinetic_energy_percent": {"La": 85}}, {"branches": 48, "range_cm-1": [153, 724], "kinetic_energy_percent": {"O": 73, "Mg": 12, "V": 12}}], "zero_point_energy_meV_per_atom": 61.5, "vibrational_free_energy_meV_per_atom": {"50 K": 61, "100 K": 60, "200 K": 50, "298 K": 33, "600 K": -58, "1000 K": -234}, "vibrational_entropy_J_per_K_mol_atoms": {"50 K": 1.4, "100 K": 5.1, "200 K": 13.4, "298 K": 20.6, "600 K": 35.8, "1000 K": 48.1}, "isochoric_heat_capacity_J_per_K_mol_atoms": {"50 K": 3.1, "100 K": 8.2, "200 K": 15.9, "298 K": 19.7, "600 K": 23.4, "1000 K": 24.4}, "isochoric_specific_heat_at_298_K_J_per_g_K": 0.44, "mean_on_site_force_constant_N_per_m": {"La": 176, "Mg": 194, "V": 369, "O": 172}, "rms_displacement_along_one_axis_at_298_K_Å": {"La": 0.074, "Mg": 0.066, "V": 0.06, "O": 0.083}, "rms_displacement_along_one_axis_at_0_K_Å": {"La": 0.034, "Mg": 0.046, "V": 0.036, "O": 0.058}, "rms_displacement_by_axis_at_298_K_Å": {"La": {"a": 0.073, "b": 0.077, "c": 0.07}, "Mg": {"a": 0.065, "b": 0.066, "c": 0.064}, "V": {"a": 0.059, "b": 0.06, "c": 0.06}, "O": {"a": 0.081, "b": 0.087, "c": 0.08}}}, "ground_state": {"method": "r²SCAN+U", "program": "dft", "energy_above_hull_meV_per_atom": 0, "magnetic_order": "antiferromagnetic"}, "notes_on_the_results": {"notes": ["The optical frequencies at Γ are without the shift of the longitudinal modes, which takes none above the highest.", "The zone's boundary is listed only where a wave doubles the cell. The softest mode there has 78% of its kinetic energy on La and 15% on O, and moves the atoms mostly along b.", "The forces are those of its calculated antiferromagnetic order at 0 K."]}, "run_times": {"this_property": ["r²SCAN+U single point, 289 runs (spin-polarised): from 42 s (40 atoms, 4×4×4 k-mesh) to 9.4 min (80 atoms, 32 k-points) on 16 vCPUs, summing to 12 h.", "PBEsol+U single point, 3 runs (40 atoms, spin-polarised): from 11 s (16 k-points) to 30 s (90 k-points) on 16 vCPUs, summing to 54 s.", "PBEsol+U search for the lowest filling of the orbitals (40 atoms, 8 k-points, spin-polarised, light settings): 5.2 min on 4 vCPUs (Intel Xeon).", "PBEsol+U relaxation (40 atoms, 16 k-points, spin-polarised, 7 steps): 48 s on 16 vCPUs (Intel Xeon).", "PBEsol+U single point with band energies, 2 runs (40 atoms, 90 k-points, spin-polarised): 37 s (bands at 34 k-points) and 4.6 min (bands at 93 k-points) on 16 vCPUs.", "PBEsol+U DFPT permittivity and Born charges with their ground state (40 atoms, 48 k-points, further k-points of its own for the field's response, spin-polarised): 2.4 min on 16 vCPUs (AMD EPYC).", "phonopy, phonon spectrum and thermal properties from given force constants (20 atoms): 29 s on 4 vCPUs (Intel Xeon).", "phonopy, phonon density of states from given force constants (20 atoms): 11 s on 4 vCPUs (Intel Xeon).", "phonopy, phonon dispersion from given force constants (20 atoms): 2 s on 4 vCPUs (Intel Xeon).", "Together these used 191 vCPU-hours."]}}